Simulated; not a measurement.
{"formula": "V3OF11", "space_group": "P1", "property": "refractive index and optical absorption", "method": {"name": "r²SCAN+U+rVV10 by independent particles, moved to HSE06's gap, without excitons, local fields, phonons or spin–orbit coupling", "program": "dft", "known_error": "We have no test on magnets, and in our tests on 54 other crystals with direct gaps over 1.2 eV, it missed the refractive index measured below the gap by 3% on average."}, "notes": ["In a magnet one shift for all transitions is crude, and those within an ion's own shell, which colour many such crystals, are missing. Local fields would lower the index and the absorption most for light polarised perpendicular to its layers. In our tests on four layered semiconductors, that index less the one within the layers was 0.2 to 0.6 too high, so a large birefringence may be half the real one, and a small one many times too small or of the wrong sign.", "The onsets share the error of HSE06's gap. In our tests on seven magnetic oxides of Ti or V, HSE06's gap was 0.9 to 2.2 eV wider than the measured one.", "Coordinates of k are in the reciprocal axes of the conventional cell.", "The remaining notes are on the crystal's structure and ground state.", "In our tests on five chlorides and bromides, the gap in r²SCAN with a U was up to 1.5 eV too narrow. We have tested no fluoride, whose gap may be several eV too narrow.", "r²SCAN+U+rVV10 can choose the wrong magnetic order, or give one to a crystal that really has none.", "A U can give moments to a compound with one d electron that really has none, as it does the metal SrVO₃, and VO₂, whose ions really pair."], "caution": "Some of these results are doubtful; see the notes after them.", "structure": {"cell": {"a": 4.955, "b": 5.343, "c": 13.874, "alpha": 81.54, "beta": 89.98, "gamma": 89.99}, "sites": [["V", "1a", 0, 0, 0], ["V", "1a", 0.0216, 0.6921, 0.6685], ["V", "1a", 0.0545, 0.3033, 0.3395], ["V", "1a", 0.4862, 0.4706, 0.0063], ["V", "1a", 0.5218, 0.1922, 0.6685], ["V", "1a", 0.5409, 0.8325, 0.3332], ["O", "1a", 0.2216, 0.0464, 0.3691], ["O", "1a", 0.3192, 0.2137, 0.036], ["F", "1a", 0.1434, 0.0523, 0.8852], ["F", "1a", 0.1428, 0.3886, 0.2183], ["F", "1a", 0.1426, 0.7131, 0.5506], ["F", "1a", 0.2113, 0.3772, 0.7029], ["F", "1a", 0.2021, 0.694, 0.0353], ["F", "1a", 0.3385, 0.5267, 0.3687], ["F", "1a", 0.3323, 0.8775, 0.7025], ["F", "1a", 0.4001, 0.2152, 0.5507], ["F", "1a", 0.3987, 0.8848, 0.2183], ["F", "1a", 0.3989, 0.5552, 0.8849], ["F", "1a", 0.6438, 0.1727, 0.786], ["F", "1a", 0.6387, 0.8377, 0.4526], ["F", "1a", 0.6403, 0.5115, 0.1153], ["F", "1a", 0.7115, 0.5076, 0.6339], ["F", "1a", 0.7043, 0.8299, 0.9664], ["F", "1a", 0.736, 0.1565, 0.2998], ["F", "1a", 0.8051, 0.3238, 0.9668], ["F", "1a", 0.8364, 0.662, 0.2995], ["F", "1a", 0.8321, 0.0077, 0.6337], ["F", "1a", 0.8996, 0.3441, 0.4484], ["F", "1a", 0.9009, 0.6718, 0.7861], ["F", "1a", 0.9029, 1.0051, 0.1194]], "relaxed_in": "r²SCAN+U+rVV10 (U = 1 eV on V)", "starting_structure": "a calculated one from the Materials Project"}, "values": {"refractive_index_at_long_wavelengths": 1.76, "electronic_permittivity": 3.1, "refractive_index_at_589_nm": 1.8, "refractive_index_at_589_nm_by_polarisation": {"along a": 1.75, "along b": 1.76, "perpendicular to the ab plane": 1.89}, "birefringence_at_long_wavelengths": 0.138, "birefringence_at_589_nm": 0.142, "abbe_number": 25, "onset_of_direct_absorption_at_1_per_μm_eV": 3.56, "onset_above_band_gap_eV": 0.05, "onset_of_direct_absorption_at_10_per_μm_eV": 4.09, "direct_absorption_at_589_nm_per_μm": 0, "efficiency_of_an_ideal_solar_cell_0.5_μm_thick_by_direct_absorption_percent": 1.0}, "ground_state": {"method": "r²SCAN+U+rVV10", "program": "dft", "energy_above_hull_meV_per_atom": 13, "magnetic_order": "ferrimagnetic", "kind_of_order_is_decided_in_this_method": false}, "notes_on_the_results": {"notes": ["Every transition is moved up by 1.70 eV, which makes the least direct gap 3.52 eV, as in HSE06. That is also its band gap, to within 0.02 eV.", "The transition across r²SCAN+U+rVV10's least direct gap, at the zone-boundary point k = (0.5, 0.5, 0.5), is forbidden or nearly so: its Kane energy 2|p|²/m is under 0.01 eV. The first transition at that point whose mean Kane energy is 1 eV or more lies 2.85 eV higher.", "Some polarisation reaches 1 per μm at 3.55 eV, but from 4.44 to 4.65 eV none does, and only at 5.43 eV do they all. The first polarisation lies at 9° from b and the last at 23° from c, 89° apart. In between, the strongest absorption falls back to 0.01 per μm, at 5.05 eV.", "Up to 11 eV, the mean ε₂, smoothed by 0.1 eV, has peaks of 0.74 at 4.1 eV, 0.20 at 4.8 eV, 6.8 at 6.5 eV and 3.4 at 10.5 eV.", "A weaker band lies below the main absorption, and the onset at 1 per μm may be either's.", "The remaining notes are on the crystal's structure and ground state.", "Another structure of this formula, one from the Materials Project in space group Pc, lies 7 meV per atom below the crystal.", "The magnetic order is undecided, since the lowest states are too close to rank with confidence."]}, "run_times": {"this_property": ["HSE06 single point with band energies (30 atoms, 24 k-points, bands at 5 k-points, spin-polarised): 4.8 min on 16 vCPUs (Intel Xeon).", "r²SCAN+U+rVV10 single point with independent-particle optics (30 atoms, 112 k-points, 235 bands, k·p interpolation between the k-points, spin-polarised): 11 min on 16 vCPUs (Intel Xeon).", "r²SCAN+U+rVV10 single point with independent-particle optics (30 atoms, 112 k-points, 1 k-point for the optics, 72 empty bands, spin-polarised): 2.8 min on 16 vCPUs (AMD EPYC).", "Together these used 4.9 vCPU-hours."]}}